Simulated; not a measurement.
{"formula": "Sr3Mg2Cu2P4", "space_group": "P-3m1", "property": "surface energy and band edges", "of": {"face": "(1 0 -1 0)", "terminations": ["Cu (out of MgCuP2), with P (out of MgCuP2) at 1.21 Å, 2 Sr (out of 3 Sr) at 2.42 Å and MgCuP2 at 3.63 Å beneath it as cut", "Sr (out of 3 Sr), with MgCuP (out of MgCuP2) at 1.21 Å, MgP2 (out of MgCuP2) at 2.42 Å and 3 Sr at 3.63 Å beneath it as cut"]}, "method": {"name": "r²SCAN on a slab", "program": "dft"}, "notes": ["The cut isn't flat, but goes round some atoms.", "The cut breaks 10.6 Sr–P (3.11 to 3.20 Å), 3.0 Cu–P (2.42 Å) and 3.0 Mg–P (2.54 Å) bonds per nm², for the two new faces together.", "The slab's two sides differ, so its energy and stress are their means, and any pair of numbers is in the order of the terminations.", "The slab is bare and stoichiometric. A learned potential (PET-OMat) chose its cut."], "caution": "Some of these results are doubtful; see the notes after them.", "values": {"mean_surface_energy_J_per_m2": null, "ionisation_energy_eV": null, "electron_affinity_eV": null}, "structure": {"cell": {"a": 4.19, "c": 15.743}, "sites": [["Sr", "1a", 0, 0, 0], ["Sr", "2c", 0, 0, 0.2664], ["Mg", "2d", "1/3", "2/3", 0.4406], ["Cu", "2d", "1/3", "2/3", 0.8665], ["P", "2d", "1/3", "2/3", 0.1332], ["P", "2d", "1/3", "2/3", 0.6093]], "relaxed_in": "r²SCAN", "starting_structure": "a calculated one, made by putting other elements into a structure from the Materials Project or the Crystallography Open Database and relaxing it with the learned potential PET-OMat", "slab": {"atoms": 55, "thickness_A": 18.1, "surface_cell": {"a": 4.19, "b": 15.74, "gamma": 90.0}}}, "ground_state": {"method": "r²SCAN", "program": "dft", "energy_above_hull_meV_per_atom": 11, "magnetic_order": "none"}, "notes_on_the_results": {"notes": ["As cut, the slab seems to have an electric field inside, from a polar cut or from charge that passes between its sides, and it wasn't relaxed. Another termination of this face needn't have one. Such a field tilts a slab's levels, and makes its energy depend on its thickness. So its figures are unreliable, and none is given as a value.", "The remaining notes are on the crystal's structure and ground state.", "At its size, the gap in r²SCAN is typically 20 to 40% too narrow, by our tests, and can be under half the real one."], "on_the_method": {"known_error": "None applies, since it gives no value."}}, "run_times": {"this_property": ["The learned potential PET-OMat, first guess at the structure, which DFT may not use (11 atoms): 6 s on 4 vCPUs (AMD EPYC).", "The learned potential PET-OMat, screening and relaxations of candidate slabs, 4 runs (at most 128 atoms): from 14 s (1 face) to 5.0 min (13 faces) on 16 vCPUs, summing to 7.2 min.", "r²SCAN relaxation in a fixed cell, 5 runs (cell with vacuum): from 11 s (22 atoms, 36 k-points, 2 steps) to 2.0 min (110 atoms, 6 k-points, 6 steps) on 16 vCPUs (AMD EPYC), summing to 5.2 min.", "r²SCAN relaxation in a fixed cell (11 atoms, 36 k-points, cell with vacuum, 4 steps): 12 s on 4 vCPUs (AMD EPYC).", "r²SCAN single point, 9 runs: from 17 s (22 atoms, 80 k-points) to 2.7 min (55 atoms, 52 k-points, cell with vacuum) on 16 vCPUs (AMD EPYC), summing to 9.1 min.", "r²SCAN single point, 7 runs: from 6 s (11 atoms, 16 k-points, cell with vacuum) to 32 s (33 atoms, 4 k-points, cell with vacuum) on 4 vCPUs (AMD EPYC), summing to 1.9 min.", "r²SCAN single point with band energies, 3 runs (cell with vacuum): from 11 s (22 atoms, 49 k-points, bands at 16 k-points) to 4.0 min (110 atoms, 8 k-points, bands at 17 k-points) on 16 vCPUs (AMD EPYC), summing to 5.9 min.", "r²SCAN single point with band energies (11 atoms, 98 k-points, bands at 1 k-point): 8 s on 4 vCPUs (AMD EPYC).", "HSE06 single point with band energies (11 atoms, 98 k-points, bands at 1 k-point): 24 s on 16 vCPUs (AMD EPYC).", "HSE06 single point, 3 runs (cell with vacuum): from 11 s (11 atoms, 16 k-points) to 4.5 min (66 atoms, 4 k-points) on 16 vCPUs (AMD EPYC), summing to 5.7 min.", "Together these used 9.1 vCPU-hours.", "These runs were for 4 cuts of its faces together."]}}